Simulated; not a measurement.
{"formula": "MnFe2Rh3", "space_group": "P4/mmm", "property": "band gap", "method": {"name": "HSE06, without phonons or spin–orbit coupling", "program": "dft", "known_error": "In our tests HSE06 closed several narrow gaps, of up to 0.3 eV, and an optical one of 0.75 eV. A zero can also be false where the real crystal has a lower symmetry."}, "notes": ["The remaining notes are on the crystal's structure and ground state.", "r²SCAN can give a metal moments that are too large, or that the real one lacks, and can choose the wrong order."], "caution": "The crystal's structure or ground state is in some doubt; see the notes after the results.", "values": {"band_gap_eV": 0.0}, "structure": {"cell": {"a": 3.01, "c": 9.094}, "sites": [["Mn", "1a", 0, 0, 0], ["Fe", "2g", 0, 0, 0.333], ["Rh", "1d", 0.5, 0.5, 0.5], ["Rh", "2h", 0.5, 0.5, 0.1762]], "relaxed_in": "r²SCAN", "starting_structure": "a guess, made by putting other elements into another crystal's structure, and relaxing or resizing it with learned potentials"}, "ground_state": {"method": "r²SCAN", "program": "dft", "energy_above_hull_meV_per_atom": 0, "band_gap_eV": 0.0, "magnetic_order": "ferromagnetic"}, "notes_on_the_results": {"notes": ["It isn't counted as a half-metal in HSE06: the minority spin has a gap of 0.18 eV, but the Fermi level lies at or beyond its lower edge.", "The remaining notes are on the crystal's structure and ground state.", "The ground state leaves out spin–orbit coupling, which is strong on Rh, and can change or remove the moments, and with them the order and any gap."]}, "run_times": {"this_property": ["HSE06 single point with band energies (6 atoms, 243 k-points, bands at 13 k-points, spin-polarised): 28 s on 16 vCPUs (AMD EPYC).", "HSE06 single point (6 atoms, 243 k-points, spin-polarised): 20 s on 16 vCPUs (AMD EPYC).", "Together these used 13 vCPU-minutes."]}}